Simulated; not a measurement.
{"formula": "YOF", "space_group": "Pnma", "property": "point defect", "of": {"defect": "interstitial H"}, "method": {"name": "r²SCAN supercell at one k-point, searched from several starting structures in PBEsol, corrected for its size, and set against HSE06's band edges", "program": "VASP 6.6.1, with our DFT code for the band edges and the permittivity, and pydefect 0.10.1 for the correction", "known_error": "Hydrogen's levels were 0.07 eV from measured ones on average in eight semiconductors, though in wide gaps it came out deep where a shallow state is also seen; formation energies were 0.5 eV off for Schottky and Frenkel pairs, nearly all in halides, and a like calculation of neutral oxygen vacancies was 0.8 eV off."}, "notes": ["Charges from +1 to −1 were calculated, in a supercell of 96 atoms whose images lie 11.0 Å apart. There, at one mean-value k-point, away from Γ, VASP relaxed eleven defect structures with PBEsol, and then, with r²SCAN, the best at each charge that the defect held. A relaxation stops, often at its first step in the second functional, once it is predicted to gain under 4 meV more in the first or 8 meV in the second, and that gain is counted. One that runs out of steps may have up to 50 meV left. The size correction (after Kumagai and Oba) uses a static permittivity of 8.4 to 13.8 by axis.", "Only its likeliest places were calculated, so a lower one may have been missed. Only the nearest neighbours are listed, so longer bonds may be left out. HSE06 often makes so wide a gap too narrow, by a few tenths of an eV or, in the widest, by over 2 eV, so levels may lie further from one edge or both than is given, and one just inside the true gap may be missed. The edges' error also passes into the formation energies of charged states, and of those with a shallow or localised carrier.", "The remaining notes are on the crystal's structure and ground state.", "The gap in r²SCAN is typically 20 to 30% too narrow, by our tests."], "values": {"host_band_gap_eV": 6.66, "stable_charges": [1, -1], "transition_levels": [{"charges": "+1/-1", "above_valence_band_eV": 3.7, "below_conduction_band_eV": 2.96}], "formation_energy_with_fermi_level_at_valence_band_top_eV": {"+1": -1.68, "-1": 5.72}, "formation_energy_with_fermi_level_in_mid_gap_eV": 1.65, "growth_for_these_energies": {"favours_the_defect": "most", "chemical_potentials_from_elements_at_0_K_eV": {"H": -0.71}, "in_equilibrium_with": ["H₂ gas at 1000 K and 1 bar"]}}, "structure": {"cell": {"a": 10.961, "b": 3.697, "c": 4.064}, "sites": [["Y", "4c", 0.1014, 0.25, 0.2467], ["O", "4c", 0.0165, 0.25, 0.7449], ["F", "4c", 0.2736, 0.25, 0.5884]], "relaxed_in": "r²SCAN", "starting_structure": "a calculated one from the Alexandria database"}, "ground_state": {"method": "r²SCAN", "program": "our DFT code", "energy_above_hull_meV_per_atom": 19, "magnetic_order": "none"}, "notes_on_the_results": {"notes": ["Aligned by the mean electrostatic potential, HSE06's valence-band top lies 0.73 eV below r²SCAN's, and its conduction-band bottom 0.32 eV above r²SCAN's, whose gap is 5.61 eV with the supercell's settings. Unless it is said below, a deep level stays put while those edges move, so its depth changes by that edge's shift.", "The level (+1/−1) takes more than one electron at once (negative U), and there the charge 0 lies 1.14 eV higher.", "At a charge of +1, it has 1 O at 0.99 Å. At a charge of −1, it has 3 Y at 2.28 to 2.37 Å, 4 F at 2.32 to 2.49 Å and 3 O at 2.60 to 2.70 Å.", "With the Fermi level at the valence-band top, the formation energy is 3.16 eV at a charge of 0. By these runs that charge is never stable.", "H₂ is taken as no richer than at 1000 K and 1 bar, and all else is at 0 K. Steam and hydrogen's other gaseous compounds are counted only as solids at 0 K, so in a crystal that hydrogen reduces easily the true formation energy is higher. With the Fermi level less than 1.68 eV above the valence-band top, or less than 0.94 eV below the conduction-band bottom, its energy is below zero, so it would form until it had pushed the Fermi level back.", "The remaining notes are on the crystal's structure and ground state.", "The crystal lies 19 meV per atom above another structure of this formula, a measured one (COD 2106385) in space group R-3m."]}, "run_times": {"this_property": ["Our DFT code, r²SCAN single point (12 atoms, 60 k-points): 7 s on 4 vCPUs (AMD EPYC).", "Our DFT code, HSE06 single point (12 atoms, 36 k-points): 25 s on 16 vCPUs (AMD EPYC).", "Our DFT code, r²SCAN single point with band energies (12 atoms, 120 k-points, bands at 4 k-points): 13 s on 4 vCPUs (AMD EPYC).", "Our DFT code, r²SCAN DFPT Γ-point phonons, permittivity and Born charges with their ground state (12 atoms, 60 k-points, further k-points of its own for the field's response): 19 s on 16 vCPUs (AMD EPYC).", "pydefect, finite-size charge corrections, 11 runs: 2 s each on 4 vCPUs (AMD EPYC), summing to 22 s.", "Its runs, timed or not, include those on the perfect crystal, and any on an element, but not those behind its hull of competing phases."]}}